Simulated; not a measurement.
{"formula": "Tl2RuCl4F2", "space_group": "C2/m", "property": "relaxed structure and formation energy", "method": {"name": "r²SCAN+rVV10", "program": "our DFT code"}, "notes": ["The values with spin–orbit coupling rest on a further run, with no atom moved and the spins started along c. All the others leave it out. In our tests on six compounds, our DFT code and VASP differed by 0.01 eV per atom on average in the coupling's effect on the formation energy.", "The hull is built from a list of measured and predicted phases of these elements, in the same method. Most of those were relaxed by a learned potential and then loosely by DFT, which in a few left the potential's cell as it was.", "In our tests the cohesive energies of 22 transition metals missed by 0.4 eV per atom on average, and a compound carries its elements' errors in proportion.", "Without spin–orbit coupling, which lowers free atoms of Tl, Pb, Bi and Po, the cohesive energy is too high.", "The formation energy is relative to hcp Tl, hcp Ru, Cl₂ molecules and F₂ molecules.", "Our list of phases has no other structure of this formula, so none was compared.", "Its gap is called direct or indirect in the zone of the magnetic cell, which is twice as large as the crystal's primitive cell and folds its bands.", "Without a U, the gap in r²SCAN+rVV10 of a compound with moments on an open d shell can be several times too narrow.", "The magnetic orders were compared without spin–orbit coupling, which is strong on Ru, and can change which is lowest.", "r²SCAN+rVV10 can choose the wrong magnetic order, or give one to a crystal that really has none."], "structure": {"cell": {"a": 10.897, "b": 6.844, "c": 5.465, "beta": 99.79}, "sites": [["Tl", "4i", 0.3346, 0, 0.6915], ["Ru", "2a", 0, 0, 0], ["Cl", "8j", 0.0987, 0.2445, 0.8037], ["F", "4i", 0.1366, 0, 0.2646]], "relaxed_in": "r²SCAN+rVV10", "before_relaxation": {"source": "a calculated one from the Alexandria database", "space_group": "C2/m", "cell": {"a": 11.293, "b": 7.08, "c": 5.87, "beta": 102.75}, "sites": [["Tl", "4i", 0.3261, 0, 0.7207], ["Ru", "2a", 0, 0, 0], ["Cl", "8j", 0.0915, 0.2384, 0.8157], ["F", "4i", 0.1394, 0, 0.2567]]}}, "values": {"formation_energy_eV_per_atom": -1.399, "energy_above_hull_meV_per_atom": 7, "cohesive_energy_eV_per_atom": 3.45, "band_gap_eV": 0.77, "gap_is_direct": false, "least_direct_gap_eV": 0.8, "density_g_per_cm3": 5.7, "volume_Å3_per_atom": 22.31, "magnetic_order": "antiferromagnetic", "kind_of_order_is_decided_in_this_method": true, "net_moment_μB_per_formula_unit": 0.0, "formation_energy_with_spin_orbit_eV_per_atom": -1.358, "band_gap_with_spin_orbit_eV": 0.75, "dimensions_of_bonding": 3, "is_polar": false, "nearest_neighbours_Å": {"Ru–F": 1.89, "Ru–Cl": 2.35, "Tl–F": 2.9}, "neighbours": {"Tl": "3 F (1 at 2.90 and 2 at 3.44 Å) and 8 Cl at 3.21 to 3.40 Å [1 more F at 4.09 Å]", "Ru": "2 F at 1.89 Å (180° apart) and 4 Cl at 2.35 Å [RuF₂Cl₄ octahedron]", "Cl": "1 Ru at 2.35 Å and 4 Tl at 3.21 to 3.40 Å", "F": "1 Ru at 1.89 Å and 3 Tl (1 at 2.90 and 2 at 3.44 Å)"}, "lowest_mixture_of_other_formulas": [{"formula": "Tl2RuCl6", "space_group": "Fm-3m", "share_of_atoms": 0.667, "formation_energy_eV_per_atom": -1.068, "structure_is_from": "Alexandria"}, {"formula": "Tl2RuF6", "space_group": "P-3m1", "share_of_atoms": 0.333, "formation_energy_eV_per_atom": -2.082, "structure_is_from": "OQMD"}], "energy_above_that_mixture_meV_per_atom": 7}, "notes_on_the_results": {"notes": ["DFT reaches this structure both by itself and after a learned potential has taken the relaxation's first steps. No distortion of lower symmetry was looked for, except any that an order of spins or orbitals brings, so the crystal may be unstable against one.", "Through its 8 Cl and 3 F, Tl shares faces with 4 Tl and 2 Ru, edges with 4 Tl and 1 Ru, and corners with 6 Tl and 3 Ru. Through its 4 Cl and 2 F, Ru shares faces with 4 Tl, edges with 2 Tl, and corners with 6 Tl."], "on_the_method": {"known_error": "On compounds with a large volume per atom in our tests, it missed measured formation enthalpies by 0.06 eV per atom and volumes by 1.7% on average. Its competing phases and elements may have used any of our builds. Put on one zero, their energies agreed within 0.13 meV per atom in nine of ten, but about one magnetic run in fifty ended in another state."}}, "run_times": {"relaxation_and_ground_state": ["The learned potential PET-MAD, first guess at the structure, which DFT may not use (9 atoms): 14 s on 4 vCPUs (AMD EPYC).", "Our DFT code, r²SCAN+rVV10 single point, 4 runs (9 atoms): from 7 s (50 k-points, spin-polarised) to 25 s (96 k-points, spin-polarised, light settings) on 4 vCPUs, summing to 56 s.", "Our DFT code, r²SCAN+rVV10 single point, 16 runs (spin-polarised): from 5 s (9 atoms, 144 k-points, light settings) to 15 s (18 atoms, 96 k-points, light settings) on 16 vCPUs, summing to 2.5 min.", "Our DFT code, r²SCAN+rVV10 relaxation, 5 runs (spin-polarised): from 8 s (9 atoms, 50 k-points, 2 steps) to 18 s (9 atoms, 105 k-points, 7 steps) on 16 vCPUs (Intel Xeon), summing to 65 s.", "Our DFT code, r²SCAN+rVV10 single point with band energies, 4 runs (18 atoms, spin-polarised): from 10 s (108 k-points, bands at 10 k-points) to 62 s (108 k-points, bands at 107 k-points) on 16 vCPUs, summing to 1.8 min.", "Our DFT code, r²SCAN+rVV10+SOC single point with band energies (18 atoms, 36 k-points, bands at 12 k-points): 59 s on 16 vCPUs (Intel Xeon).", "Together these used 1.8 vCPU-hours."]}}